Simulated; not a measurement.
{"formula": "Zr4Ru7As6", "space_group": "Im-3m", "property": "relaxed structure and formation energy", "method": {"name": "r²SCAN", "program": "dft", "known_error": "On compounds other than oxides and halides in our tests, it missed measured formation enthalpies by 0.06 eV per atom and volumes by 1.6% on average. Its competing phases and elements may have used any of our builds. Put on one zero, their energies agreed within 0.13 meV per atom in nine of ten, but about one magnetic run in fifty ended in another state."}, "notes": ["A learned potential took the relaxation's first steps, and DFT finished it. No distortion of lower symmetry was looked for, except any that an order of spins or orbitals brings, so the crystal may be unstable against one.", "The hull is built from a list of measured and predicted phases of these elements, in the same method. Most of those were relaxed by a learned potential and then loosely by DFT, which in a few left the potential's cell as it was.", "In our tests the cohesive energies of 22 transition metals missed by 0.4 eV per atom on average, and a compound carries its elements' errors in proportion.", "The states at the Fermi level are averaged over about 0.1 eV.", "A label such as Ru1 counts that element's sites, in the structure's order.", "Our list of phases has no other structure of this formula, so none was compared."], "structure": {"cell": {"a": 8.135}, "sites": [["Zr", "8c", 0.25, 0.25, 0.25], ["Ru", "2a", 0, 0, 0], ["Ru", "12d", 0.25, 0, 0.5], ["As", "12e", 0.3147, 0, 0]], "relaxed_in": "r²SCAN", "before_relaxation": {"source": "a calculated one from the Alexandria database", "space_group": "Im-3m", "cell": {"a": 8.192}, "sites": [["Zr", "8c", 0.25, 0.25, 0.25], ["Ru", "2a", 0, 0, 0], ["Ru", "12d", 0.25, 0, 0.5], ["As", "12e", 0.3137, 0, 0]]}}, "values": {"formation_energy_eV_per_atom": -0.776, "energy_above_hull_meV_per_atom": 0, "cohesive_energy_eV_per_atom": 5.72, "band_gap_eV": 0.0, "states_at_fermi_level_per_eV_per_atom": 0.48, "unenhanced_sommerfeld_coefficient_mJ_per_K2_per_mol_of_atoms": 1.13, "density_g_per_cm3": 9.39, "volume_Å3_per_atom": 15.83, "magnetic_order": "none", "dimensions_of_bonding": 3, "is_polar": false, "nearest_neighbours_Å": {"Ru–As": 2.53, "Zr–Ru": 2.88}, "neighbours": {"Zr": "6 Ru at 2.88 Å and 6 As at 2.92 Å [ZrAs₆ octahedron, angles 77 to 103°]", "Ru1": "6 As at 2.56 Å [RuAs₆ octahedron]", "Ru2": "4 As at 2.53 Å, 4 Ru at 2.88 Å and 4 Zr at 2.88 Å", "As": "5 Ru (4 at 2.53 and 1 at 2.56 Å) and 4 Zr at 2.92 Å"}, "lowest_mixture_of_other_formulas": [{"formula": "ZrRuAs", "space_group": "Pnma", "share_of_atoms": 0.706, "formation_energy_eV_per_atom": -0.951, "structure_is_by_analogy": true}, {"formula": "RuAs2", "space_group": "Pnnm", "share_of_atoms": 0.176, "formation_energy_eV_per_atom": -0.451, "structure_is_from": "the Materials Project"}, {"formula": "Ru", "share_of_atoms": 0.118}], "energy_above_that_mixture_meV_per_atom": -25}, "notes_on_the_results": {"notes": ["Through its 6 As, Zr shares faces with 2 Ru, edges with 6 Zr and 6 Ru, and corners with 6 Zr (Zr–As–Zr 159°) and 12 Ru. Through its 6 As, Ru1 shares faces with 8 Zr, and corners with 24 Ru (Ru–As–Ru 127°). Through its 4 As, Ru2 shares edges with 4 Zr and 6 Ru, and corners with 8 Zr and 4 Ru (Ru–As–Ru 127°).", "The formation energy is relative to ω-Zr (lower in r²SCAN than its usual form), hcp Ru and black As (not its usual form).", "The relaxed crystal is itself among the listed phases, one from Alexandria.", "No lower state came from starting with parallel spins."]}, "run_times": {"relaxation_and_ground_state": ["The learned potential PET-MAD, first guess at the structure, which DFT may not use (17 atoms): 13 s on 4 vCPUs (Intel Xeon).", "r²SCAN single point, 5 runs (17 atoms): from 11 s (7×7×7 k-mesh) to 36 s (5×5×5 k-mesh, spin-polarised, light settings) on 4 vCPUs, summing to 1.7 min.", "r²SCAN relaxation (17 atoms, 6×6×6 k-mesh, 4 steps): 8 s on 16 vCPUs (AMD EPYC).", "r²SCAN single point with band energies (17 atoms, 6×6×6 k-mesh, bands at 50 k-points): 5 s on 16 vCPUs (AMD EPYC).", "Together these used 11 vCPU-minutes."]}}